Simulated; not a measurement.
{"formula": "CsTlHgTe2", "space_group": "P2/c", "property": "electric field gradients and quadrupole couplings", "method": {"name": "r²SCAN+rVV10", "program": "dft", "known_error": "These runs use's own PAW data, which differ from the ground state's."}, "notes": ["The gradients are for atoms at rest. Vzz is the tensor's principal value of largest size. A coupling is the size of eQVzz/h, for the isotope's tabulated quadrupole moment Q (Stone, IAEA, INDC(NDS)-0833, 2021).", "Spin–orbit coupling is left out, which can move the gradients at and beside Tl, Hg and Te. In our tests it moved some heavy elements' by next to nothing, and Bi's in Bi₂Se₃ by over half.", "We haven't compared a gradient at Tl and Hg with measurement, so the known error doesn't cover it.", "The remaining notes are on the crystal's structure and ground state.", "Without spin–orbit coupling, a narrow gap in r²SCAN+rVV10 of a compound of Sb, Te, Hg or Tl can be too wide as well as too narrow."], "caution": "The crystal's structure or ground state is in some doubt; see the notes after the results.", "structure": {"cell": {"a": 8.322, "b": 6.606, "c": 7.234, "beta": 102.51}, "sites": [["Cs", "2e", 0, 0.2385, 0.25], ["Tl", "2f", 0.5, 0.0658, 0.25], ["Hg", "2b", 0.5, 0.5, 0], ["Te", "4g", 0.248, 0.2736, 0.8184]], "relaxed_in": "r²SCAN+rVV10", "starting_structure": "a calculated one from the Alexandria database"}, "values": {"sites": {"Cs": {"Vzz_1e21_V_per_m2": 1.73, "asymmetry": 0.58, "isotope": "133Cs", "quadrupole_coupling_size_MHz": 0.143, "highest_NQR_line_MHz": 0.03}, "Tl": {"Vzz_1e21_V_per_m2": 19.5, "asymmetry": 0.35}, "Hg": {"Vzz_1e21_V_per_m2": -57.5, "asymmetry": 0.06, "Vzz_axis": "towards a neighbouring Te", "isotope": "201Hg", "quadrupole_coupling_size_MHz": 538, "highest_NQR_line_MHz": 269}, "Te": {"Vzz_1e21_V_per_m2": 45.8, "asymmetry": 0.35}}}, "ground_state": {"method": "r²SCAN+rVV10", "program": "dft", "energy_above_hull_meV_per_atom": 40, "magnetic_order": "none"}, "notes_on_the_results": {"notes": ["Among the atoms of Hg, Vzz lies along 2 different directions.", "The remaining notes are on the crystal's structure and ground state.", "The crystal's relaxation moved far from the starting structure."]}, "run_times": {"this_property": ["r²SCAN+rVV10 single point with electric field gradients (10 atoms, 96 k-points): 57 s on 4 vCPUs (Intel Xeon)."]}}